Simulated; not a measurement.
{"formula": "AgNiScF6", "space_group": "P-31c", "property": "relaxed structure and formation energy", "method": {"name": "r²SCAN+U (U = 2.4 eV on Ni)", "program": "dft", "known_error": "On oxides and halides with a U in our tests, it missed measured formation enthalpies by 0.03 eV per atom and volumes by 1% on average. Its competing phases and elements may have used any of our builds. Put on one zero, their energies agreed within 0.13 meV per atom in nine of ten, but about one magnetic run in fifty ended in another state."}, "notes": ["A learned potential took the relaxation's first steps, and DFT finished it. No distortion of lower symmetry was looked for, except any that an order of spins or orbitals brings, so the crystal may be unstable against one.", "The hull is built from a list of measured and predicted phases of these elements, in the same method. Most of those were relaxed by a learned potential and then loosely by DFT, which in a few left the potential's cell as it was.", "The energies of the metals with a U, and of O₂, F₂ and Cl₂, each have a shift that is fitted to measured formation enthalpies.", "In our tests on fluorides of Cr and Co, the method favoured the metal's higher valence by about 0.2 eV per metal atom, which bears on the energy above the hull.", "The formation energy is relative to fcc Ag, Ni's fitted energy, hcp Sc (ferromagnetic in r²SCAN, unlike the real metal; the moments lower that metal by about 40 meV per Sc atom) and F₂'s fitted energy.", "Our list of phases has no other structure of this formula, so none was compared.", "In our tests on five chlorides and bromides, the gap in r²SCAN with a U was up to 1.5 eV too narrow. We have tested no fluoride, whose gap may be several eV too narrow.", "r²SCAN+U can choose the wrong magnetic order, or give one to a crystal that really has none."], "caution": "Some of these results are doubtful; see the notes after them.", "structure": {"cell": {"a": 5.392, "c": 10.129}, "sites": [["Ag", "2b", 0, 0, 0], ["Ni", "2c", "1/3", "2/3", 0.25], ["Sc", "2d", "2/3", "1/3", 0.25], ["F", "12i", 0.0018, 0.3704, 0.1436]], "relaxed_in": "r²SCAN+U (U = 2.4 eV on Ni)", "before_relaxation": {"source": "a calculated one from the Alexandria database", "space_group": "P-31c", "cell": {"a": 5.463, "c": 10.304}, "sites": [["Ag", "2b", 0, 0, 0], ["Ni", "2c", "1/3", "2/3", 0.25], ["Sc", "2d", "2/3", "1/3", 0.25], ["F", "12i", 0.0012, 0.3713, 0.1446]]}}, "values": {"formation_energy_eV_per_atom": -2.883, "energy_above_hull_meV_per_atom": 53, "band_gap_eV": 3.42, "gap_is_direct": true, "least_direct_gap_eV": 3.42, "density_g_per_cm3": 4.24, "volume_Å3_per_atom": 14.17, "magnetic_order": "ferromagnetic", "kind_of_order_is_decided_in_this_method": false, "net_moment_μB_per_formula_unit": 2.0, "dimensions_of_bonding": 3, "is_polar": false, "nearest_neighbours_Å": {"Ni–F": 2.01, "Sc–F": 2.03, "Ag–F": 2.47}, "neighbours": {"Ag": "6 F at 2.47 Å [AgF₆ octahedron]", "Ni": "6 F at 2.01 Å [NiF₆ octahedron, angles 79 to 94°]", "Sc": "6 F at 2.03 Å [ScF₆ octahedron, angles 79 to 94°]", "F": "1 Ni at 2.01 Å, 1 Sc at 2.03 Å (Ni–F–Sc 101°) and 1 Ag at 2.47 Å"}, "shortest_distances_of_other_pairs_Å": {"Ni–Sc": 3.11}, "lowest_mixture_of_other_formulas": [{"formula": "AgNiF3", "space_group": "I4/mcm", "share_of_atoms": 0.556, "formation_energy_eV_per_atom": -1.866, "structure_is_from": "our own calculations"}, {"formula": "ScF3", "space_group": "Pm-3m", "share_of_atoms": 0.444, "formation_energy_eV_per_atom": -4.272, "structure_is_from": "the Materials Project"}], "energy_above_that_mixture_meV_per_atom": 53}, "notes_on_the_results": {"notes": ["Another state ties with parallel spins, which are shown by convention.", "The lowest orders that were compared lie within 1 meV per magnetic atom of each other, so in this method the crystal would order only below about 10 K, if at all, unless other pairs of spins couple more strongly.", "Through its 6 F, Ag shares corners with 6 Ni and 6 Sc. Through its 6 F, Ni shares edges with 3 Sc, and corners with 6 Ag. Through its 6 F, Sc shares edges with 3 Ni, and corners with 6 Ag.", "The magnetic order is undecided, since the lowest states are too close to rank with confidence.", "Occupations of the d shells' natural orbitals, out of 1 for each spin, with U = 2.4 eV on Ni: Ni, majority 1.00 × 5 and minority 1.00 × 3, 0.10 × 2.", "The band gap is direct, at Γ. Both edges of the gap belong to the majority spin. The valence bands are as high at M, to within 0.01 eV."]}, "run_times": {"relaxation_and_ground_state": ["The learned potential PET-OMat, first guess at the structure, which DFT may not use (18 atoms): 8 s on 4 vCPUs (Intel Xeon).", "r²SCAN+U single point (18 atoms, 48 k-points, spin-polarised): 18 s on 4 vCPUs (AMD EPYC).", "r²SCAN+U relaxation (18 atoms, 48 k-points, spin-polarised, 7 steps): 16 s on 16 vCPUs (AMD EPYC).", "r²SCAN+U single point, 5 runs (18 atoms, light settings): from 11 s (48 k-points) to 20 s (48 k-points, spin-polarised) on 4 vCPUs (AMD EPYC), summing to 79 s.", "r²SCAN+U single point, 6 runs (spin-polarised): from 10 s (18 atoms, 196 k-points) to 30 s (36 atoms, 48 k-points, light settings) on 16 vCPUs (AMD EPYC), summing to 1.7 min.", "r²SCAN+U single point with band energies, 2 runs (18 atoms, 196 k-points, spin-polarised): 13 s (bands at 36 k-points) and 15 s (bands at 33 k-points) on 16 vCPUs (AMD EPYC).", "Together these used 46 vCPU-minutes."]}}